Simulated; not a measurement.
{"formula": "TbCo2B2", "space_group": "I4/mmm", "property": "Raman spectrum", "method": {"name": "harmonic modes at Γ, from force constants by perturbation theory in r²SCAN", "program": "Our DFT code, with our own scripts for the modes and their symmetries", "known_error": "In our tests on 8 metals, half of 23 measured Raman lines were met within 2.1%, but three were 13 to 15% off."}, "notes": ["Only a few kinds of bond are examined in naming a mode's motion, so it may also stretch others.", "The lines' areas aren't calculated.", "The k-points can move a metal's low modes far: in our tests a denser mesh raised one by half in one metal, and made a large imaginary one real in another.", "Our tests of these vibrations against measurement had no crystal with a partly filled 4f shell in the core.", "The remaining notes are on the crystal's structure and ground state.", "Tb is calculated as trivalent, with its 4f electrons held in the core, so their moment and levels are left out. Its PAW file is pslibrary's, regenerated with an added f projector that was set by agreement with VASP."], "caution": "Some of these results are doubtful; see the notes after them.", "structure": {"cell": {"a": 3.534, "c": 9.434}, "sites": [["Tb", "2a", 0, 0, 0], ["Co", "4d", 0, 0.5, 0.25], ["B", "4e", 0, 0, 0.3445]], "relaxed_in": "r²SCAN", "starting_structure": "a calculated one from the Materials Project"}, "values": {"lines_allowed_by_symmetry": 4, "strongest_line_cm-1": null, "strongest_line_percent_of_area": null, "strongest_line_efficiency_1e-9_per_cm_per_sr": null, "total_efficiency_1e-9_per_cm_per_sr": null, "lines": [{"frequency_cm-1": 246, "symmetry": "B1g", "kinetic_energy_and_motion": "Co 100%"}, {"frequency_cm-1": 342, "symmetry": "Eg", "kinetic_energy_and_motion": "Co 90%"}, {"frequency_cm-1": 508, "symmetry": "A1g", "kinetic_energy_and_motion": "B 100%"}, {"frequency_cm-1": 610, "symmetry": "Eg", "kinetic_energy_and_motion": "B 90%; stretches Co–B"}], "optical_modes_by_where_symmetry_allows_them": {"Raman": "A1g + B1g + 2Eg", "infrared": "2A2u + 2Eu"}}, "ground_state": {"method": "r²SCAN", "program": "our DFT code", "energy_above_hull_meV_per_atom": 0, "magnetic_order_without_4f_moments": "none"}, "notes_on_the_results": {"notes": ["In r²SCAN the crystal has no gap, so any laser would be in resonance.", "A separate calculation of its harmonic spectrum, by frozen waves, found no imaginary mode at its own wavevectors.", "The remaining notes are on the crystal's structure and ground state.", "Learned potentials relaxed some other structures of this formula and put them higher, and DFT didn't calculate them, so one may still be lower."]}, "run_times": {"this_property": ["Our DFT code, r²SCAN DFPT Γ-point phonons with their ground state (5 atoms, 1,600 k-points): 2.0 min on 16 vCPUs (AMD EPYC)."]}}